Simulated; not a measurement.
{"formula": "Fe6Ge2Si", "space_group": "P-62m", "property": "electric field gradients and quadrupole couplings", "method": {"name": "r²SCAN", "program": "dft", "known_error": "In our tests on 74 crystals, none a known magnet or with a U, 83 quadrupole couplings lay typically 10% from the measured ones, but small ones can be far off, and in four salts with nearly degenerate d orbitals Fe's Mössbauer splittings were mostly 1.6 to 3 times too large."}, "notes": ["The gradients are for atoms at rest. Vzz is the tensor's principal value of largest size. A coupling is the size of eQVzz/h, for the isotope's tabulated quadrupole moment Q (Stone, IAEA, INDC(NDS)-0833, 2021). A site's number counts its element's sites in the structure's order.", "The gradients are those of the magnetic state, whose order, uneven filling of the orbitals or slight distortion can give a site a gradient or an asymmetry that the structure's symmetry forbids. Where it makes a site's atoms differ, the largest is given. An NQR line leaves out the hyperfine field of that order, which would split it.", "The remaining notes are on the crystal's structure and ground state.", "r²SCAN puts the magnetic metals Cr, Fe and Co too low in energy beside many of their compounds, so one that has been made can seem unstable, most of all where that element is among its competing phases.", "r²SCAN can give a metal moments that are too large, or that the real one lacks, and can choose the wrong order."], "caution": "Some of these results are doubtful; see the notes after them.", "values": {"sites": {"Fe1": {"Vzz_1e21_V_per_m2": -0.69, "asymmetry": 0.38}, "Fe2": {"Vzz_1e21_V_per_m2": -2.26, "asymmetry": 0.44}, "Ge": {"Vzz_1e21_V_per_m2": 9.7, "asymmetry": 0.0, "Vzz_axis": "along c", "isotope": "73Ge", "quadrupole_coupling_size_MHz": 46.0, "highest_NQR_line_MHz": 7.66}, "Si": {"Vzz_1e21_V_per_m2": -0.14, "asymmetry": 0.0}}}, "structure": {"cell": {"a": 6.446, "c": 3.04}, "sites": [["Fe", "3f", 0.262, 0, 0], ["Fe", "3g", 0.6151, 0, 0.5], ["Ge", "2c", "1/3", "2/3", 0], ["Si", "1b", 0, 0, 0.5]], "relaxed_in": "r²SCAN", "starting_structure": "a calculated one from the Open Quantum Materials Database"}, "ground_state": {"method": "r²SCAN", "program": "dft", "energy_above_hull_meV_per_atom": 53, "magnetic_order": "ferromagnetic"}, "notes_on_the_results": {"notes": ["By Löwdin's projections, Ge's p orbital along the axis of Vzz holds 0.99 electrons, and the two across it 1.16 each on average. These counts move charge from anions to cations, so they compare only between sites with like neighbours, and to about 0.03 electron. In our tests an imbalance of under 0.2 electron followed the gradient poorly.", "At Fe1, Fe2 and Si, a coarser mesh of k-points may change the gradient by up to a quarter, or by 0.04 × 10²¹ V/m² where it is small."]}, "run_times": {"this_property": ["r²SCAN single point with electric field gradients, 2 runs (9 atoms, spin-polarised): 65 s (2,100 k-points) and 94 s (4,563 k-points) on 16 vCPUs (AMD EPYC).", "r²SCAN single point (9 atoms, 1,024 k-points, spin-polarised): 2.1 min on 4 vCPUs (AMD EPYC).", "Together these used 51 vCPU-minutes."]}}